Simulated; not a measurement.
{"formula": "Pb3SeS2", "space_group": "C2/c", "property": "spin–orbit splittings at the band edges", "method": {"name": "r²SCAN with spin–orbit coupling", "program": "dft", "known_error": "In our tests on 11 semiconductors with no atom heavier than tellurium, r²SCAN's split-off energies were typically 5% under the measured ones (in Carrier and Wei, arXiv:cond-mat/0403409), while its gaps are usually too narrow, and its spin splittings have had only one test against measurement (Sakano et al., arXiv:1205.3005)."}, "notes": ["The bands, and so the gap, were made self-consistent with spin–orbit coupling, with no atom moved.", "The crystal has an inversion, which with time reversal keeps every level twofold, so no band's spins are split.", "Coordinates of k are in the reciprocal axes of the conventional cell.", "The remaining notes are on the crystal's structure and ground state.", "The ground state's two gaps alone don't show whether spin–orbit coupling has inverted the bands.", "Without spin–orbit coupling, the gap in r²SCAN+rVV10 of a compound of Pb, Bi or Po can be far wider than the real one, as it is in PbTe and Bi₂Te₃.", "With spin–orbit coupling a gap in r²SCAN+rVV10 is usually too narrow, unless the bands are inverted, so it needn't be nearer the real one than the gap without."], "caution": "Some of these results are doubtful; see the notes after them.", "values": {"r²SCAN_gap_without_the_coupling_eV": 0.62, "r²SCAN_gap_with_the_coupling_eV": 0.11, "valence_top_at": "zone-boundary point k = (0, 1, 0)", "conduction_bottom_at": "Γ", "valence_spin_splitting_meV": 0, "valence_spin_splitting_coefficient_α_eV_Å": 0, "conduction_spin_splitting_meV": 0, "conduction_spin_splitting_coefficient_α_eV_Å": 0}, "structure": {"cell": {"a": 7.354, "b": 12.762, "c": 7.359, "beta": 109.51}, "sites": [["Pb", "4c", 0.25, 0.25, 0], ["Pb", "8f", 0.2411, 0.0866, 0.5015], ["Se", "4e", 0, 0.5805, 0.25], ["S", "4e", 0, 0.2538, 0.25], ["S", "4e", 0, 0.9154, 0.25]], "relaxed_in": "r²SCAN+rVV10", "starting_structure": "a calculated one from the Alexandria database"}, "ground_state": {"method": "r²SCAN+rVV10", "program": "dft", "energy_above_hull_meV_per_atom": 6, "magnetic_order": "none"}, "notes_on_the_results": {"notes": ["In so narrow a gap the coupling may have inverted the bands, which this calculation doesn't check.", "Without the coupling, neither edge is a threefold level that lies clear of the other bands, so no split-off energy is given."]}, "run_times": {"this_property": ["r²SCAN single point, 2 runs (12 atoms): 5 s (3×3×3 k-mesh) and 22 s (5×5×5 k-mesh) on 4 vCPUs.", "r²SCAN single point with band energies, 2 runs (12 atoms, 80 k-points): 8 s (bands at 32 k-points) and 14 s (bands at 129 k-points) on 16 vCPUs (AMD EPYC).", "r²SCAN+SOC single point with band energies (12 atoms, 60 k-points, with a search for the band edges over many further k-points): 20 s on 16 vCPUs (AMD EPYC).", "Together these used 13 vCPU-minutes."]}}